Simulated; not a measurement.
{"material": "amorphous SiO₂/largely crystalline HfO₂ with an oxide layer of 75% Ba and 25% V", "family": "dipole layers between amorphous silica and largely crystalline hafnia", "design": {"dopant": "V", "codopant": "Ba", "share": 75}, "added_cations_1e14_per_cm2": {"Ba": 5.44, "V": 1.81}, "method": "Learned potentials made this structure. NEP89 quenched the two films, and PET-MAD relaxed them, and then, with every mass set to 25 u, melted the middle of the stack at 5000 K, held it at 3200 K for 4.5 ps, cooled it to 1400 K in 9 ps and then to 100 K, and relaxed it. r²SCAN at 500 eV (PAW, Γ point, dipole correction) then relaxed it for up to 12 steps, towards 0.12 eV/Å. Atoms tagged 0 stayed where the potentials put them, and those tagged 2 moved as one body. The undoped stacks' and crystalline oxides' values were calculated beforehand in the DFT code, with the same PAW files. A threshold shift is the vacuum step of a blank, which is the same stack with a layer of HfO₂, less this stack's.", "check_against_measurements": "This method missed its check: for six elements, differences between mean shifts were 0.32 V off, where 0.25 was allowed and predicting no change gives 0.44. That supports a large change's direction, and not its size. The other quantities are unchecked. No measured shift was compared for Ba. No measured shift was compared for V.", "limits": "There is no silicon channel, gate metal or fixed charge, and the layer was put at the interface by hand. The potentials have no explicit long-range electrostatics. PET-MAD's energies favour large dipoles more than r²SCAN's do, so it probably exaggerates differences between layers. The slab's free faces can set its gap. The melt's height is fixed by an assumed volume for each oxide, which the added thickness mostly repeats.", "note": "This is one small glass. Its step scatters from glass to glass by 0.6 to 1.2 V, depending on the layer, so only the mean of many is a prediction. A state's shares are as the DFT code divides it among the atoms, and another division would give other shares.", "zero_of_the_shifts": "The blank only adds HfO₂ to HfO₂, which should shift nothing, yet its vacuum step lies 0.26 ± 0.05 V from that of the stack with no layer, for an unknown cause. So the zero of these shifts is unsure by about that much, and those from the blank were mostly more negative than the measured ones.", "threshold_shift_of_all_cells_V": {"mean": -1.229, "standard_error": 0.091, "cells": 128, "mean_from_the_stack_with_no_layer": -0.965}, "r2SCAN": {"vacuum_step_hafnia_less_silica_eV": 0.248, "slab_gap_eV": 2.28, "highest_filled_state_shares": {"O": 0.95, "Si": 0.0, "Hf": 0.05, "Ba": 0.0, "V": 0.0}, "lowest_empty_state_shares": {"O": 0.27, "Si": 0.0, "Hf": 0.03, "Ba": 0.0, "V": 0.69}, "threshold_shift_V": -1.773, "largest_force_left_eV_per_angstrom": 0.086, "dopants": {"Ba": {"effective_coordination_number": 6.07, "oxygen_bond_angstrom": 2.742, "share_of_its_oxygens_on_Si": 0.45, "share_of_its_oxygens_on_Hf": 0.55}, "V": {"effective_coordination_number": 3.91, "oxygen_bond_angstrom": 1.732, "share_of_its_oxygens_on_Si": 0.12, "share_of_its_oxygens_on_Hf": 0.38}}, "Si_O_Si_bridges": 43, "oxygens_on_one_Si": 10, "O_O_bonds": 0}, "structure_from_the_learned_potentials": {"cell_angstrom": [10.5, 10.5, 30.0], "elements": "O Si Si O O O Si O O O O Si O Si Si O Si Si O O O Si Si O O O O O O O O O Si O O O Si Si O O O Si O O O O Si O Si O Si O O O O Si O O Si Si O O Si Si O O Si O Si O O O Hf O O Hf O O Hf O O O Hf Hf Hf O O Hf O O Hf O O Hf O O O Hf O O O O O O Hf Hf O O O O O O O O O O O Hf Hf O O O O O O Hf Hf O O Hf O O Hf Hf Hf O O O O Hf O Hf Hf Hf Ba O O O O V Ba V Ba O O Ba O Ba Ba O O O O", "tags": "1101111001111010111110111011011110010100000000110000011001111100100100001221221122211221221112221111111221112112122212211121221222112222211112211111111111111111111", "positions_angstrom": [[1.465, 2.53, 9.772], [1.584, 7.985, 9.566], [0.545, 3.571, 9.005], [0.979, 1.751, 12.211], [10.494, 4.643, 10.1], [9.132, 2.678, 11.621], [6.004, 1.178, 12.406], [4.433, 6.752, 5.418], [5.133, 9.379, 5.914], [7.291, 9.7, 9.705], [4.864, 5.488, 9.659], [9.959, 6.05, 10.744], [9.516, 0.475, 13.362], [8.955, 9.348, 7.054], [3.762, 0.097, 14.025], [5.259, 4.156, 5.474], [9.315, 5.264, 17.104], [8.251, 10.163, 14.063], [3.481, 9.623, 12.662], [5.694, 0.894, 10.83], [10.438, 5.846, 16.078], [8.358, 6.497, 8.308], [3.303, 9.952, 11.075], [6.973, 0.019, 13.018], [2.965, 3.538, 11.876], [4.256, 7.725, 7.855], [8.632, 6.466, 9.888], [9.737, 5.98, 12.315], [6.817, 6.023, 8.231], [4.726, 1.278, 13.371], [8.389, 8.573, 14.122], [8.095, 0.286, 15.55], [5.761, 10.293, 9.627], [9.848, 2.943, 8.03], [9.446, 10.3, 8.268], [4.54, 9.573, 14.98], [4.066, 5.213, 5.852], [2.172, 2.3, 11.231], [5.896, 3.523, 7.884], [5.955, 1.586, 5.958], [10.474, 4.151, 5.741], [6.244, 3.152, 6.338], [1.408, 8.662, 8.091], [2.59, 8.597, 5.85], [10.284, 9.016, 6.129], [8.441, 7.936, 7.628], [7.698, 2.768, 10.808], [9.652, 0.225, 10.822], [6.064, 0.06, 6.572], [7.864, 3.404, 6.152], [1.165, 8.214, 6.558], [2.559, 4.74, 5.404], [1.379, 4.453, 7.907], [7.874, 1.672, 9.616], [3.122, 1.029, 10.895], [1.242, 4.994, 6.356], [0.971, 6.608, 6.387], [2.601, 6.721, 9.52], [9.948, 1.287, 12.039], [8.607, 0.204, 9.593], [4.587, 9.313, 10.24], [7.126, 4.107, 10.115], [9.262, 3.897, 6.816], [3.867, 6.323, 8.645], [2.019, 9.172, 10.554], [5.434, 0.229, 8.072], [4.122, 8.143, 6.257], [0.349, 7.357, 10.348], [6.134, 4.733, 8.945], [9.126, 5.378, 7.458], [7.634, 10.082, 6.415], [3.843, 5.244, 7.451], [2.129, 0.352, 16.668], [5.513, 7.702, 22.779], [5.512, 10.425, 22.586], [8.884, 1.922, 16.47], [9.013, 7.701, 22.778], [7.265, 5.216, 24.541], [0.09, 7.701, 19.349], [5.48, 0.877, 18.926], [9.015, 10.425, 22.586], [0.262, 2.775, 24.591], [9.013, 3.923, 24.168], [9.02, 5.167, 20.512], [6.959, 2.278, 19.109], [3.762, 5.216, 24.541], [9.011, 2.451, 22.778], [3.84, 7.385, 19.218], [3.762, 8.024, 24.593], [7.262, 2.774, 24.596], [8.97, 10.278, 20.302], [5.118, 7.158, 15.551], [9.4, 9.1, 18.62], [9.014, 9.172, 24.169], [0.263, 8.024, 24.592], [0.264, 10.466, 24.543], [8.848, 1.332, 18.827], [0.298, 2.366, 19.138], [9.735, 3.72, 17.601], [7.218, 9.193, 20.078], [7.293, 6.321, 20.991], [5.569, 6.339, 18.795], [3.933, 6.238, 20.842], [0.262, 5.216, 24.541], [2.013, 3.922, 24.167], [5.697, 5.191, 20.425], [5.049, 3.495, 19.287], [3.971, 9.016, 20.458], [7.263, 10.465, 24.543], [0.152, 9.098, 20.814], [7.124, 2.641, 17.168], [9.014, 5.176, 22.583], [3.5, 1.728, 17.014], [2.014, 10.424, 22.586], [5.513, 5.176, 22.585], [5.513, 2.451, 22.78], [7.25, 1.138, 20.929], [5.513, 3.922, 24.168], [7.262, 6.587, 23.067], [2.81, 6.169, 13.171], [10.185, 3.641, 20.402], [9.346, 6.136, 18.563], [2.013, 2.45, 22.778], [3.644, 1.079, 20.887], [3.763, 2.775, 24.594], [3.762, 1.336, 23.069], [3.621, 2.041, 19.007], [7.263, 8.024, 24.595], [2.012, 5.176, 22.584], [2.013, 9.172, 24.168], [2.047, 3.229, 18.818], [4.638, 8.785, 17.728], [0.262, 6.586, 23.066], [5.514, 9.172, 24.169], [0.261, 1.336, 23.068], [2.012, 7.702, 22.776], [3.763, 10.466, 24.544], [0.347, 1.057, 20.75], [3.26, 6.689, 17.29], [2.026, 9.978, 20.537], [0.032, 6.478, 20.911], [7.262, 1.336, 23.069], [3.762, 6.587, 23.067], [5.612, 10.207, 20.538], [5.603, 7.854, 13.144], [2.433, 0.733, 14.657], [3.665, 4.092, 14.619], [9.364, 2.989, 14.968], [7.406, 3.977, 20.034], [3.731, 4.772, 13.085], [1.401, 3.65, 15.746], [3.891, 8.051, 16.384], [5.324, 4.667, 16.683], [7.845, 5.497, 16.458], [0.409, 1.359, 16.889], [7.312, 8.198, 17.348], [2.096, 0.452, 18.793], [0.485, 7.552, 14.099], [8.078, 4.67, 13.762], [1.957, 8.215, 19.181], [2.258, 8.864, 16.139], [5.353, 5.257, 12.904], [6.764, 2.598, 12.182]]}, "structure_after_r2SCAN": {"cell_angstrom": [10.5, 10.5, 30.0], "elements": "O Si Si O O O Si O O O O Si O Si Si O Si Si O O O Si Si O O O O O O O O O Si O O O Si Si O O O Si O O O O Si O Si O Si O O O O Si O O Si Si O O Si Si O O Si O Si O O O Hf O O Hf O O Hf O O O Hf Hf Hf O O Hf O O Hf O O Hf O O O Hf O O O O O O Hf Hf O O O O O O O O O O O Hf Hf O O O O O O Hf Hf O O Hf O O Hf Hf Hf O O O O Hf O Hf Hf Hf Ba O O O O V Ba V Ba O O Ba O Ba Ba O O O O", "tags": "1101111001111010111110111011011110010100000000110000011001111100100100001221221122211221221112221111111221112112122212211121221222112222211112211111111111111111111", "positions_angstrom": [[1.421, 2.463, 9.712], [1.573, 7.966, 9.553], [0.545, 3.571, 9.005], [0.961, 1.756, 12.179], [10.508, 4.635, 10.089], [9.13, 2.646, 11.572], [5.985, 1.167, 12.341], [4.433, 6.752, 5.418], [5.133, 9.379, 5.914], [7.289, 9.686, 9.694], [4.866, 5.494, 9.656], [9.959, 6.034, 10.717], [9.514, 0.356, 13.287], [8.955, 9.348, 7.054], [3.768, 0.079, 13.931], [5.259, 4.156, 5.474], [9.159, 5.137, 16.822], [8.203, 10.028, 13.886], [3.578, 9.609, 12.565], [5.637, 0.902, 10.769], [10.248, 5.682, 15.74], [8.358, 6.497, 8.308], [3.312, 9.927, 11.008], [6.952, -0.031, 12.854], [2.932, 3.54, 11.704], [4.256, 7.725, 7.855], [8.612, 6.437, 9.889], [9.777, 5.933, 12.279], [6.817, 6.023, 8.231], [4.739, 1.291, 13.339], [8.315, 8.44, 13.836], [7.988, 0.074, 15.385], [5.761, 10.277, 9.608], [9.848, 2.943, 8.03], [9.446, 10.3, 8.268], [4.513, 9.557, 14.902], [4.066, 5.213, 5.852], [2.14, 2.261, 11.162], [5.896, 3.523, 7.884], [5.955, 1.586, 5.958], [10.474, 4.151, 5.741], [6.244, 3.152, 6.338], [1.408, 8.662, 8.091], [2.59, 8.597, 5.85], [10.284, 9.016, 6.129], [8.441, 7.936, 7.628], [7.697, 2.75, 10.775], [9.663, 0.219, 10.783], [6.064, 0.06, 6.572], [7.864, 3.404, 6.152], [1.165, 8.214, 6.558], [2.559, 4.74, 5.404], [1.379, 4.453, 7.907], [7.854, 1.658, 9.578], [3.088, 0.996, 10.826], [1.242, 4.994, 6.356], [0.971, 6.608, 6.387], [2.582, 6.698, 9.494], [9.935, 1.264, 12.022], [8.599, 0.198, 9.584], [4.584, 9.281, 10.162], [7.136, 4.102, 10.095], [9.262, 3.897, 6.816], [3.867, 6.323, 8.645], [2.017, 9.132, 10.552], [5.434, 0.229, 8.072], [4.122, 8.143, 6.257], [0.311, 7.348, 10.282], [6.134, 4.733, 8.945], [9.126, 5.378, 7.458], [7.634, 10.082, 6.415], [3.843, 5.244, 7.451], [1.981, 0.249, 16.415], [5.327, 7.576, 22.456], [5.326, 10.299, 22.262], [8.713, 1.784, 16.214], [8.826, 7.575, 22.454], [7.078, 5.09, 24.217], [-0.086, 7.593, 19.064], [5.283, 0.769, 18.608], [8.829, 10.299, 22.262], [0.076, 2.649, 24.267], [8.826, 3.797, 23.844], [8.832, 5.058, 20.206], [6.768, 2.162, 18.796], [3.576, 5.09, 24.217], [8.825, 2.325, 22.454], [3.649, 7.248, 18.931], [3.576, 7.898, 24.269], [7.076, 2.648, 24.272], [8.792, 10.164, 19.989], [5.028, 7.085, 15.311], [9.235, 9.0, 18.318], [8.828, 9.046, 23.846], [0.077, 7.898, 24.268], [0.077, 10.34, 24.219], [8.671, 1.228, 18.509], [0.106, 2.272, 18.857], [9.576, 3.596, 17.296], [7.026, 9.085, 19.761], [7.111, 6.205, 20.662], [5.384, 6.215, 18.492], [3.743, 6.09, 20.529], [0.076, 5.09, 24.217], [1.827, 3.796, 23.843], [5.522, 5.066, 20.119], [4.87, 3.378, 18.987], [3.795, 8.873, 20.169], [7.076, 10.339, 24.219], [-0.032, 8.976, 20.518], [6.943, 2.505, 16.852], [8.828, 5.05, 22.259], [3.316, 1.679, 16.718], [1.827, 10.298, 22.262], [5.327, 5.05, 22.261], [5.327, 2.325, 22.456], [7.063, 1.023, 20.597], [5.327, 3.796, 23.844], [7.076, 6.461, 22.743], [2.9, 6.312, 12.77], [9.971, 3.512, 20.124], [9.203, 6.022, 18.25], [1.827, 2.324, 22.454], [3.469, 0.946, 20.579], [3.577, 2.649, 24.27], [3.576, 1.21, 22.745], [3.442, 1.936, 18.72], [7.077, 7.898, 24.271], [1.826, 5.05, 22.26], [1.827, 9.046, 23.844], [1.857, 3.111, 18.542], [4.476, 8.67, 17.506], [0.076, 6.46, 22.743], [5.328, 9.046, 23.846], [0.075, 1.21, 22.744], [1.826, 7.576, 22.452], [3.576, 10.34, 24.22], [0.18, 0.923, 20.414], [3.104, 6.596, 16.973], [1.856, 9.839, 20.239], [-0.148, 6.35, 20.596], [7.076, 1.21, 22.745], [3.576, 6.461, 22.743], [5.414, 10.095, 20.219], [5.593, 7.801, 12.95], [2.369, 0.674, 14.419], [3.414, 4.248, 14.397], [9.167, 2.812, 14.673], [7.231, 3.884, 19.661], [3.679, 4.834, 12.85], [1.209, 3.464, 15.421], [3.78, 7.966, 16.12], [5.145, 4.537, 16.396], [7.677, 5.366, 16.209], [0.255, 1.23, 16.598], [7.122, 8.036, 17.158], [1.994, 0.293, 18.483], [0.469, 7.513, 13.977], [8.006, 4.709, 13.659], [1.776, 8.08, 18.876], [2.148, 8.776, 15.808], [5.343, 5.174, 12.786], [6.755, 2.575, 12.127]]}, "run_times": ["melt and quench of 2 cells with the learned potential PET-MAD, 64 runs (163 atoms): 2,195 to 5,053 s each on 4 vCPUs (AMD EPYC, Intel Xeon).", "r²SCAN relaxation, 128 runs (163 atoms): 127 to 901 s each on 16 vCPUs (AMD EPYC, Intel Xeon).", "HSE06 single point, 4 runs (163 atoms): 440 to 866 s each on 16 vCPUs (AMD EPYC, Intel Xeon)."]}